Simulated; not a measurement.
{"series": "Permittivity and gap: perovskite GdMO₃, stress-free", "what_changes": "M", "about": "These values are gathered from the members' own records, and the series may have further members that aren't given here. A pair of members is compared in the methods that have both. The methods disagree on it if two put it in opposite orders, each by more than any stated margin, and it's otherwise too close to tell if one is within that margin. Signs are counted likewise. A percentage is null where the mean size is within the margin. Agreement between methods doesn't show that they're right.", "quantities": [{"quantity": "1000 over the mean static permittivity", "methods_and_checks": ["DFT in VASP at 0 K, in small ordered cells, from structures that the learned potential PET-MAD proposed. Each functional has its own relaxations. A ferroelectric cell's permittivity is that of one frozen domain. So a dopant or strain that makes it more polar can lower it here, and yet raise it at room temperature, by bringing the Curie point nearer. No such permittivity has a check against measurements. Of the checks against measurements that bear on such cells, r²SCAN+rVV10 passed 2 and missed none, as the members' records say."], "members": [{"member": "Al", "r²SCAN+rVV10": 56.9, "PBEsol": 57.1, "LDA": 60.0}, {"member": "Sc", "r²SCAN+rVV10": 40.9, "PBEsol": 39.1, "LDA": 41.7}], "agreement": {"margin": 0.6, "all methods": {"on_each_member's_sign": {"agree": 2, "disagree": 0}, "on_each_pair's_order": {"agree": 1, "disagree": 0}}, "PBEsol against r²SCAN+rVV10": {"on_each_member's_sign": {"agree": 2, "disagree": 0}, "on_each_pair's_order": {"agree": 1, "disagree": 0}, "mean_difference": -0.8, "mean_absolute_difference_as_percent_of_the_mean_size": 2.0, "mean_absolute_difference_in_changes_between_members_as_percent_of_their_mean_size": 12.5}, "LDA against r²SCAN+rVV10": {"on_each_member's_sign": {"agree": 2, "disagree": 0}, "on_each_pair's_order": {"agree": 1, "disagree": 0}, "mean_difference": 1.95, "mean_absolute_difference_as_percent_of_the_mean_size": 4.0, "mean_absolute_difference_in_changes_between_members_as_percent_of_their_mean_size": 14.4}}}, {"quantity": "the permittivity between fields of ±1 MV/cm along the most polarisable axis", "methods_and_checks": ["DFT in VASP at 0 K, in small ordered cells, from structures that the learned potential PET-MAD proposed. Each functional has its own relaxations. For such cells it has no check against measurements."], "members": [{"member": "Al", "r²SCAN+rVV10": 18.0, "PBEsol": 17.9, "LDA": 17.0}, {"member": "Sc", "r²SCAN+rVV10": 26.8, "PBEsol": 28.5, "LDA": 25.9}], "agreement": {"margin": 0.8, "all methods": {"on_each_member's_sign": {"agree": 2, "disagree": 0}, "on_each_pair's_order": {"agree": 1, "disagree": 0}}, "PBEsol against r²SCAN+rVV10": {"on_each_member's_sign": {"agree": 2, "disagree": 0}, "on_each_pair's_order": {"agree": 1, "disagree": 0}, "mean_difference": 0.8, "mean_absolute_difference_as_percent_of_the_mean_size": 4.0, "mean_absolute_difference_in_changes_between_members_as_percent_of_their_mean_size": 20.5}, "LDA against r²SCAN+rVV10": {"on_each_member's_sign": {"agree": 2, "disagree": 0}, "on_each_pair's_order": {"agree": 1, "disagree": 0}, "mean_difference": -0.95, "mean_absolute_difference_as_percent_of_the_mean_size": 4.2, "mean_absolute_difference_in_changes_between_members_as_percent_of_their_mean_size": 1.1}}}, {"quantity": "the gap, in eV", "methods_and_checks": ["DFT in VASP at 0 K, in small ordered cells, from structures that the learned potential PET-MAD proposed. Each functional has its own relaxations, but for the hybrids and any G₀W₀, which are on the r²SCAN+rVV10 structures. Of the checks against measurements that bear on such cells, HSE06 passed 1 and missed none, as the members' records say."], "members": [{"member": "Al", "r²SCAN+rVV10": 5.87, "PBEsol": 5.39, "LDA": 5.36, "HSE06": 6.86, "dielectric-dependent hybrid": 7.46}, {"member": "Sc", "r²SCAN+rVV10": 5.05, "PBEsol": 4.49, "LDA": 4.46, "HSE06": 6.33, "dielectric-dependent hybrid": 6.63}], "agreement": {"margin": 0.02, "all methods": {"on_each_member's_sign": {"agree": 2, "disagree": 0}, "on_each_pair's_order": {"agree": 1, "disagree": 0}}, "PBEsol against r²SCAN+rVV10": {"on_each_member's_sign": {"agree": 2, "disagree": 0}, "on_each_pair's_order": {"agree": 1, "disagree": 0}, "mean_difference": -0.52, "mean_absolute_difference_as_percent_of_the_mean_size": 9.5, "mean_absolute_difference_in_changes_between_members_as_percent_of_their_mean_size": 9.8}, "LDA against r²SCAN+rVV10": {"on_each_member's_sign": {"agree": 2, "disagree": 0}, "on_each_pair's_order": {"agree": 1, "disagree": 0}, "mean_difference": -0.55, "mean_absolute_difference_as_percent_of_the_mean_size": 10.1, "mean_absolute_difference_in_changes_between_members_as_percent_of_their_mean_size": 9.8}, "HSE06 against r²SCAN+rVV10": {"on_each_member's_sign": {"agree": 2, "disagree": 0}, "on_each_pair's_order": {"agree": 1, "disagree": 0}, "mean_difference": 1.14, "mean_absolute_difference_as_percent_of_the_mean_size": 20.8, "mean_absolute_difference_in_changes_between_members_as_percent_of_their_mean_size": 35.4}, "dielectric-dependent hybrid against r²SCAN+rVV10": {"on_each_member's_sign": {"agree": 2, "disagree": 0}, "on_each_pair's_order": {"agree": 1, "disagree": 0}, "mean_difference": 1.58, "mean_absolute_difference_as_percent_of_the_mean_size": 29.0, "mean_absolute_difference_in_changes_between_members_as_percent_of_their_mean_size": 1.2}}}]}